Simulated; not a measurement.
{"formula": "CeSi3N5", "space_group": "P2_12_12_1", "property": "magnetic ground state among collinear orders", "method": {"name": "r²SCAN", "program": "dft", "known_error": "On compounds of Ce, Yb and the actinides in our tests, it told rightly whether a magnet has a net moment or is an antiferromagnet in 29 of 41, and gave moments to 30 of 43 that have no magnetic order."}, "notes": ["The moments are spins alone, and a site's is that within a sphere whose radius is about 0.4 of its atom's shortest bond.", "r²SCAN leaves the 4f electron of trivalent Ce at the Fermi level, which can make an insulator a metal. A partly filled 4f shell has several states in r²SCAN, and a calculation can end in one that is up to 0.1 eV per atom above the lowest.", "The moment on Ce is the spin alone, without the orbital moment, which opposes the spin and is usually larger."], "caution": "Some of these results are doubtful; see the notes after them.", "structure": {"cell": {"a": 4.794, "b": 7.836, "c": 11.252}, "sites": [["Ce", "4a", 0.0005, 0.059, 0.1698], ["Si", "4a", 0.0128, 0.1621, 0.8395], ["Si", "4a", 0.018, 0.2933, 0.5832], ["Si", "4a", 0.0213, 0.4674, 0.0412], ["N", "4a", 0.044, 0.342, 0.921], ["N", "4a", 0.1644, 0.2065, 0.7057], ["N", "4a", 0.1699, 0.3902, 0.1678], ["N", "4a", 0.1825, 0.9819, 0.9073], ["N", "4a", 0.2009, 0.6504, 0.9905]], "relaxed_in": "r²SCAN", "starting_structure": "a calculated one from the Materials Project"}, "values": {"magnetic_order": "ferromagnetic", "kind_of_order_is_decided_in_this_method": false, "net_moment_μB_per_formula_unit": 1.0, "magnetisation_T": 0.11, "site_moments_μB": {"Ce": 0.94}, "list_of_orders": [{"order": "spins opposed in half of the Ce–Ce pairs at 4.31 Å, none at 4.79 Å, half at 5.41 Å and half of the bridged Ce–Ce pairs at 6.18 Å", "energy_meV_per_magnetic_atom": -0.2}, {"order": "spins opposed in none of the Ce–Ce pairs at 4.31 Å, none at 4.79 Å, all at 5.41 Å and all of the bridged Ce–Ce pairs at 6.18 Å", "energy_meV_per_magnetic_atom": -0.2}, {"order": "spins opposed in half of the Ce–Ce pairs at 4.31 Å, none at 4.79 Å, none at 5.41 Å and half of the bridged Ce–Ce pairs at 6.18 Å", "energy_meV_per_magnetic_atom": -0.2}, {"order": "parallel spins", "energy_meV_per_magnetic_atom": 0}]}, "ground_state": {"method": "r²SCAN", "program": "dft", "energy_above_hull_meV_per_atom": 0}, "notes_on_the_results": {"notes": ["By their coarse meshes of k-points, the list's energies can be several meV off.", "The lowest orders that were compared lie within 1 meV per magnetic atom of each other, so in this method the crystal would order only below about 10 K, if at all, unless other pairs of spins couple more strongly.", "The magnetic order is undecided, since the lowest states are too close to rank with confidence. One of them has opposed spins and no net moment, and the values are for another. The pairs that N bridges at over 140° are Ce–N–Ce at 6.18 Å (166°).", "This is the lowest state found from 13 collinear starts. The list's distances and energies, per Ce, are from rougher runs with fewer k-points, on the structure relaxed from parallel spins. With the two compared states relaxed and with the full k-points, the lowest of them no longer lies lower. The list leaves out further states, from −0.2 up.", "Beside the open 4f shell of trivalent Ce, the gap in r²SCAN usually opens at the 4f levels, and one of this size was typically a third of HSE06's in our tests."]}}